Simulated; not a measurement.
{"material": "amorphous Si₀.₈Ta₀.₂O₂.₁ on 4H-SiC", "family": "amorphous insulators on GaN and silicon carbide", "design": {"channel": "4H-SiC", "host": "Si", "guest": "Ta", "share": 0.2, "nitrogen": 0}, "what": "one periodic stack of amorphous Si₀.₈Ta₀.₂O₂.₁ and 4H-SiC(0001), with two interfaces", "formula": "Ta6C120H24O75Si144", "method": "Quenched from the melt with the learned potential PET-MAD, and partly relaxed in r²SCAN with the channel's inner planes held. The barriers use this stack's line-up, HSE06 edges for the channel, and dielectric-dependent PBE0 edges for the vibrating glass. The channel is two mirrored halves, whose backs are capped with hydrogen and face each other across a gap.", "check_against_measurements": {"summary": "Barriers for holes were compared with 18 photoemission values from three groups, mostly of simple oxides on GaN. A change of insulator within one group's values was 0.63 eV off, against 1.03 eV for predicting no change, but among the metal oxides alone it was hardly better than predicting no change. Barriers for electrons failed the same check (1.6 eV off, no better than no change), and oxynitrides, the interface's own dipole and the other properties are unchecked.", "properties": {"barrier for holes": {"bar": "missed, with an error in a change of 0.63 eV, where 0.5 was allowed and predicting no change gives 1.03", "least_change_taken_as_resolved": "0.65 eV"}}, "failed": {"barrier for electrons": "an error in a change of 1.63 eV, against a bar of 0.50 and 1.60 for predicting no change"}}, "known_limit": "Against 12 measured cases on GaN and SiC, ten of this method's conduction edges were within about 0.8 eV, as often high as low. MgO's was about 3 eV too low, and that of an oxide of Al and Ti 1.5 eV too high. So a change in the barrier for electrons between insulators was no better than predicting none.", "caveats": ["By our own rule, a cell is partly crystallised if its cations' strongest Bragg peak is over half a perfect crystal's. Glassy ones have 0.15 to 0.4 of it, and some lie between.", "The hybrid's gaps of these glasses can miss those of real films by about 2 eV either way. Silica's is 9.9 eV against a measured 8.9 (Afanas'ev and Stesmans, 2000), and MgO's barriers on GaN are 2.3 eV for holes and 0.1 for electrons, against a measured 1.2 and 2.8 (Supardan and colleagues, 2019)."], "against_photoemission": "This very pair wasn't compared. In the check's SiO₂ on 4H-SiC, the insulator's conduction edge over the channel's valence edge is 0.13 eV above one group's measured value, and the barrier for holes is 0.88 eV above one group's measured value. This design may miss by another amount.", "quench_ps": 13.8, "partly_crystallised": false, "strongest_bragg_peak_of_the_cations": 0.295, "barriers_ev": {"electrons": 2.196, "holes": 2.909}, "r2scan_gap_at_one_k_point_ev": 2.24, "largest_force_left_ev_angstrom": 0.044, "structure_from_learned_potential": {"lattice_angstrom": [[9.228, 5.328, 0.0], [-9.228, 5.328, 0.0], [0.0, 0.0, 43.665]], "sites_fractional": [["Si", 0.0022, 0.5033, 0.6263], ["Si", 0.167, 0.8335, 0.6254], ["Si", 0.9997, 0.0007, 0.6273], ["Si", 0.1615, 0.3272, 0.6282], ["Si", 0.3303, 0.666, 0.6266], ["Si", 0.3346, 0.1685, 0.628], ["Si", 0.4976, 0.494, 0.6297], ["Si", 0.6621, 0.8305, 0.6259], ["Si", 0.5036, 0.0032, 0.6276], ["Si", 0.6641, 0.332, 0.627], ["Si", 0.8333, 0.6726, 0.6278], ["Si", 0.8318, 0.1699, 0.6261], ["C", 0.1667, 0.6672, 0.6109], ["C", 0.3355, 0.0019, 0.6139], ["C", 0.1665, 0.1649, 0.6132], ["C", 0.3314, 0.497, 0.615], ["C", 0.4979, 0.8337, 0.6134], ["C", 0.4997, 0.3329, 0.6129], ["C", 0.6626, 0.6634, 0.6135], ["C", 0.8318, 0.0005, 0.6134], ["C", 0.6663, 0.1681, 0.6117], ["C", 0.8322, 0.5021, 0.6147], ["C", 0.0002, 0.8355, 0.6128], ["C", 0.9997, 0.3343, 0.613], ["Si", 0.1667, 0.6666, 0.5689], ["Si", 0.3341, 0.0008, 0.5701], ["Si", 0.1667, 0.1662, 0.57], ["Si", 0.333, 0.4991, 0.5707], ["Si", 0.4994, 0.8336, 0.5698], ["Si", 0.4999, 0.3334, 0.57], ["Si", 0.6654, 0.6653, 0.5701], ["Si", 0.8331, 0.0001, 0.5698], ["Si", 0.6664, 0.1669, 0.5692], ["Si", 0.8329, 0.5005, 0.5703], ["Si", 0.9999, 0.8338, 0.5697], ["Si", 0.0003, 0.3336, 0.5698], ["C", 0.1667, 0.5, 0.5557], ["C", 0.3333, 0.8333, 0.5557], ["C", 0.1667, 1.0, 0.5557], ["C", 0.3333, 0.3333, 0.5557], ["C", 0.5, 0.6667, 0.5557], ["C", 0.5, 0.1667, 0.5557], ["C", 0.6667, 0.5, 0.5557], ["C", 0.8333, 0.8333, 0.5557], ["C", 0.6667, 1.0, 0.5557], ["C", 0.8333, 0.3333, 0.5557], ["C", 0.0, 0.6667, 0.5557], ["C", 0.0, 0.1667, 0.5557], ["Si", 0.1667, 0.5, 0.5123], ["Si", 0.3333, 0.8333, 0.5123], ["Si", 0.1667, 1.0, 0.5123], ["Si", 0.3333, 0.3333, 0.5123], ["Si", 0.5, 0.6667, 0.5123], ["Si", 0.5, 0.1667, 0.5123], ["Si", 0.6667, 0.5, 0.5123], ["Si", 0.8333, 0.8333, 0.5123], ["Si", 0.6667, 1.0, 0.5123], ["Si", 0.8333, 0.3333, 0.5123], ["Si", 0.0, 0.6667, 0.5123], ["Si", 0.0, 0.1667, 0.5123], ["C", 0.1667, 0.6667, 0.4978], ["C", 0.3333, 0.0, 0.4978], ["C", 0.1667, 0.1667, 0.4978], ["C", 0.3333, 0.5, 0.4978], ["C", 0.5, 0.8333, 0.4978], ["C", 0.5, 0.3333, 0.4978], ["C", 0.6667, 0.6667, 0.4978], ["C", 0.8333, 0.0, 0.4978], ["C", 0.6667, 0.1667, 0.4978], ["C", 0.8333, 0.5, 0.4978], ["C", 0.0, 0.8333, 0.4978], ["C", 0.0, 0.3333, 0.4978], ["Si", 0.1667, 0.6667, 0.4546], ["Si", 0.3333, 0.0, 0.4546], ["Si", 0.1667, 0.1667, 0.4546], ["Si", 0.3333, 0.5, 0.4546], ["Si", 0.5, 0.8333, 0.4546], ["Si", 0.5, 0.3333, 0.4546], ["Si", 0.6667, 0.6667, 0.4546], ["Si", 0.8333, 0.0, 0.4546], ["Si", 0.6667, 0.1667, 0.4546], ["Si", 0.8333, 0.5, 0.4546], ["Si", 0.0, 0.8333, 0.4546], ["Si", 0.0, 0.3333, 0.4546], ["C", 1.0, 0.5, 0.4403], ["C", 0.1667, 0.8333, 0.4403], ["C", 0.0, 0.0, 0.4403], ["C", 0.1667, 0.3333, 0.4403], ["C", 0.3333, 0.6667, 0.4403], ["C", 0.3333, 0.1667, 0.4403], ["C", 0.5, 0.5, 0.4403], ["C", 0.6667, 0.8333, 0.4403], ["C", 0.5, 1.0, 0.4403], ["C", 0.6667, 0.3333, 0.4403], ["C", 0.8333, 0.6667, 0.4403], ["C", 0.8333, 0.1667, 0.4403], ["Si", 1.0, 0.5, 0.397], ["Si", 0.1667, 0.8333, 0.397], ["Si", 0.0, 0.0, 0.397], ["Si", 0.1667, 0.3333, 0.397], ["Si", 0.3333, 0.6667, 0.397], ["Si", 0.3333, 0.1667, 0.397], ["Si", 0.5, 0.5, 0.397], ["Si", 0.6667, 0.8333, 0.397], ["Si", 0.5, 1.0, 0.397], ["Si", 0.6667, 0.3333, 0.397], ["Si", 0.8333, 0.6667, 0.397], ["Si", 0.8333, 0.1667, 0.397], ["C", 0.1667, 0.6667, 0.3825], ["C", 0.3333, 0.0, 0.3825], ["C", 0.1667, 0.1667, 0.3825], ["C", 0.3333, 0.5, 0.3825], ["C", 0.5, 0.8333, 0.3825], ["C", 0.5, 0.3333, 0.3825], ["C", 0.6667, 0.6667, 0.3825], ["C", 0.8333, 0.0, 0.3825], ["C", 0.6667, 0.1667, 0.3825], ["C", 0.8333, 0.5, 0.3825], ["C", 0.0, 0.8333, 0.3825], ["C", 0.0, 0.3333, 0.3825], ["H", 0.1667, 0.6667, 0.358], ["H", 0.3333, 0.0, 0.358], ["H", 0.1667, 0.1667, 0.358], ["H", 0.3333, 0.5, 0.358], ["H", 0.5, 0.8333, 0.358], ["H", 0.5, 0.3333, 0.358], ["H", 0.6667, 0.6667, 0.358], ["H", 0.8333, 0.0, 0.358], ["H", 0.6667, 0.1667, 0.358], ["H", 0.8333, 0.5, 0.358], ["H", 0.0, 0.8333, 0.358], ["H", 0.0, 0.3333, 0.358], ["Si", 0.9991, 0.5002, 0.9997], ["Si", 0.1664, 0.838, 0.9997], ["Si", 0.0003, 0.0033, 0.0013], ["Si", 0.1628, 0.3355, 0.0], ["Si", 0.3347, 0.6708, 0.0001], ["Si", 0.3298, 0.1663, 0.001], ["Si", 0.4932, 0.4964, 0.9999], ["Si", 0.6637, 0.8346, 0.0003], ["Si", 0.4992, 0.0002, 0.0004], ["Si", 0.6616, 0.3386, 0.9976], ["Si", 0.837, 0.6723, 0.997], ["Si", 0.8354, 0.1729, 0.9988], ["C", 0.1657, 0.6695, 0.013], ["C", 0.3334, 0.0013, 0.0148], ["C", 0.166, 0.1708, 0.0152], ["C", 0.3307, 0.5019, 0.014], ["C", 0.4996, 0.8352, 0.016], ["C", 0.497, 0.3328, 0.0146], ["C", 0.6661, 0.6663, 0.0123], ["C", 0.8319, 0.0028, 0.0133], ["C", 0.6664, 0.1717, 0.0122], ["C", 0.8319, 0.5029, 0.0123], ["C", 0.9988, 0.8347, 0.0146], ["C", 0.9985, 0.3354, 0.0156], ["Si", 0.1665, 0.6673, 0.0572], ["Si", 0.3333, 1.0, 0.0578], ["Si", 0.1667, 0.1677, 0.058], ["Si", 0.3328, 0.5003, 0.0575], ["Si", 0.4998, 0.8335, 0.0582], ["Si", 0.4996, 0.333, 0.0577], ["Si", 0.667, 0.6665, 0.0568], ["Si", 0.833, 0.0008, 0.0573], ["Si", 0.6669, 0.1681, 0.0568], ["Si", 0.8328, 0.5005, 0.0567], ["Si", 0.9994, 0.8329, 0.0576], ["Si", 0.9996, 0.3335, 0.058], ["C", 0.1667, 0.5, 0.072], ["C", 0.3333, 0.8333, 0.072], ["C", 0.1667, 1.0, 0.072], ["C", 0.3333, 0.3333, 0.072], ["C", 0.5, 0.6667, 0.072], ["C", 0.5, 0.1667, 0.072], ["C", 0.6667, 0.5, 0.072], ["C", 0.8333, 0.8333, 0.072], ["C", 0.6667, 1.0, 0.072], ["C", 0.8333, 0.3333, 0.072], ["C", 0.0, 0.6667, 0.072], ["C", 0.0, 0.1667, 0.072], ["Si", 0.1667, 0.5, 0.1153], ["Si", 0.3333, 0.8333, 0.1153], ["Si", 0.1667, 1.0, 0.1153], ["Si", 0.3333, 0.3333, 0.1153], ["Si", 0.5, 0.6667, 0.1153], ["Si", 0.5, 0.1667, 0.1153], ["Si", 0.6667, 0.5, 0.1153], ["Si", 0.8333, 0.8333, 0.1153], ["Si", 0.6667, 1.0, 0.1153], ["Si", 0.8333, 0.3333, 0.1153], ["Si", 0.0, 0.6667, 0.1153], ["Si", 0.0, 0.1667, 0.1153], ["C", 0.1667, 0.6667, 0.1298], ["C", 0.3333, 0.0, 0.1298], ["C", 0.1667, 0.1667, 0.1298], ["C", 0.3333, 0.5, 0.1298], ["C", 0.5, 0.8333, 0.1298], ["C", 0.5, 0.3333, 0.1298], ["C", 0.6667, 0.6667, 0.1298], ["C", 0.8333, 0.0, 0.1298], ["C", 0.6667, 0.1667, 0.1298], ["C", 0.8333, 0.5, 0.1298], ["C", 0.0, 0.8333, 0.1298], ["C", 0.0, 0.3333, 0.1298], ["Si", 0.1667, 0.6667, 0.173], ["Si", 0.3333, 0.0, 0.173], ["Si", 0.1667, 0.1667, 0.173], ["Si", 0.3333, 0.5, 0.173], ["Si", 0.5, 0.8333, 0.173], ["Si", 0.5, 0.3333, 0.173], ["Si", 0.6667, 0.6667, 0.173], ["Si", 0.8333, 0.0, 0.173], ["Si", 0.6667, 0.1667, 0.173], ["Si", 0.8333, 0.5, 0.173], ["Si", 0.0, 0.8333, 0.173], ["Si", 0.0, 0.3333, 0.173], ["C", 1.0, 0.5, 0.1873], ["C", 0.1667, 0.8333, 0.1873], ["C", 0.0, 0.0, 0.1873], ["C", 0.1667, 0.3333, 0.1873], ["C", 0.3333, 0.6667, 0.1873], ["C", 0.3333, 0.1667, 0.1873], ["C", 0.5, 0.5, 0.1873], ["C", 0.6667, 0.8333, 0.1873], ["C", 0.5, 1.0, 0.1873], ["C", 0.6667, 0.3333, 0.1873], ["C", 0.8333, 0.6667, 0.1873], ["C", 0.8333, 0.1667, 0.1873], ["Si", 1.0, 0.5, 0.2307], ["Si", 0.1667, 0.8333, 0.2307], ["Si", 0.0, 0.0, 0.2307], ["Si", 0.1667, 0.3333, 0.2307], ["Si", 0.3333, 0.6667, 0.2307], ["Si", 0.3333, 0.1667, 0.2307], ["Si", 0.5, 0.5, 0.2307], ["Si", 0.6667, 0.8333, 0.2307], ["Si", 0.5, 1.0, 0.2307], ["Si", 0.6667, 0.3333, 0.2307], ["Si", 0.8333, 0.6667, 0.2307], ["Si", 0.8333, 0.1667, 0.2307], ["C", 0.1667, 0.6667, 0.2451], ["C", 0.3333, 0.0, 0.2451], ["C", 0.1667, 0.1667, 0.2451], ["C", 0.3333, 0.5, 0.2451], ["C", 0.5, 0.8333, 0.2451], ["C", 0.5, 0.3333, 0.2451], ["C", 0.6667, 0.6667, 0.2451], ["C", 0.8333, 0.0, 0.2451], ["C", 0.6667, 0.1667, 0.2451], ["C", 0.8333, 0.5, 0.2451], ["C", 0.0, 0.8333, 0.2451], ["C", 0.0, 0.3333, 0.2451], ["H", 0.1667, 0.6667, 0.2696], ["H", 0.3333, 0.0, 0.2696], ["H", 0.1667, 0.1667, 0.2696], ["H", 0.3333, 0.5, 0.2696], ["H", 0.5, 0.8333, 0.2696], ["H", 0.5, 0.3333, 0.2696], ["H", 0.6667, 0.6667, 0.2696], ["H", 0.8333, 0.0, 0.2696], ["H", 0.6667, 0.1667, 0.2696], ["H", 0.8333, 0.5, 0.2696], ["H", 0.0, 0.8333, 0.2696], ["H", 0.0, 0.3333, 0.2696], ["O", 0.1518, 0.2589, 0.8316], ["Ta", 0.8052, 0.8405, 0.6896], ["O", 0.295, 0.3535, 0.719], ["O", 0.3563, 0.6918, 0.9628], ["Si", 0.6483, 0.9332, 0.7886], ["O", 0.6731, 0.0119, 0.7557], ["Si", 0.169, 0.6739, 0.6763], ["Si", 0.1625, 0.0066, 0.9497], ["O", 0.3552, 0.6886, 0.7692], ["O", 0.6766, 0.6309, 0.8254], ["O", 0.8383, 0.0205, 0.7066], ["Ta", 0.0309, 0.175, 0.7001], ["O", 0.1434, 0.3372, 0.9626], ["O", 0.2985, 0.1555, 0.864], ["O", 0.8589, 0.1977, 0.9614], ["O", 0.4929, 0.4675, 0.6667], ["Si", 0.8166, 0.6913, 0.9227], ["Si", 0.7812, 0.5819, 0.8102], ["Si", 0.7407, 0.5778, 0.7371], ["Ta", 0.2106, 0.0186, 0.7547], ["O", 0.6266, 0.7747, 0.7814], ["O", 0.4837, 0.4308, 0.8601], ["O", 0.6442, 0.8356, 0.963], ["O", 0.6579, 0.8221, 0.6639], ["Si", 0.9851, 0.7372, 0.8639], ["O", 0.1659, 0.6845, 0.7122], ["Si", 0.4624, 0.6395, 0.7851], ["Si", 0.227, 0.6899, 0.8497], ["O", 0.1404, 0.7518, 0.8684], ["O", 0.5988, 0.4321, 0.7244], ["Si", 0.5372, 0.8352, 0.8784], ["O", 0.3926, 0.7919, 0.8597], ["O", 0.3126, 0.6721, 0.6639], ["Si", 0.7031, 0.1745, 0.7519], ["Si", 0.2867, 0.3661, 0.757], ["O", 0.9907, 0.1172, 0.8856], ["O", 0.9867, 0.9985, 0.6654], ["O", 0.1389, 0.0058, 0.9137], ["O", 0.2586, 0.2183, 0.7727], ["O", 0.854, 0.6846, 0.9593], ["O", 0.731, 0.7159, 0.7229], ["O", 0.5351, 0.0264, 0.6651], ["O", 0.365, 0.1435, 0.7249], ["O", 0.8922, 0.2525, 0.8508], ["Si", 0.371, 0.3075, 0.8838], ["O", 0.6528, 0.5599, 0.9197], ["O", 0.1455, 0.9883, 0.7978], ["O", 0.6241, 0.1567, 0.8325], ["O", 0.5961, 0.2049, 0.7724], ["O", 0.1674, 0.816, 0.6626], ["Si", 0.0219, 0.3951, 0.7534], ["O", 0.2525, 0.3536, 0.891], ["O", 0.1357, 0.2931, 0.6648], ["O", 0.0213, 0.0077, 0.9643], ["O", 0.3135, 0.9189, 0.7648], ["O", 0.7718, 0.032, 0.8127], ["O", 0.0018, 0.4836, 0.9623], ["O", 0.4429, 0.5012, 0.7659], ["Si", 0.5544, 0.4147, 0.9394], ["O", 0.8366, 0.7075, 0.6644], ["Ta", 0.0732, 0.3221, 0.8726], ["O", 0.0189, 0.3296, 0.7187], ["O", 0.4718, 0.4676, 0.9631], ["O", 0.3428, 0.1813, 0.6652], ["O", 0.0429, 0.555, 0.7594], ["O", 0.5029, 0.8384, 0.9138], ["Ta", 0.4334, 0.3138, 0.6999], ["O", 0.0263, 0.5271, 0.6634], ["O", 0.0099, 0.3582, 0.9112], ["O", 0.2187, 0.731, 0.8137], ["O", 0.1586, 0.5182, 0.856], ["O", 0.6842, 0.1943, 0.7155], ["Si", 0.7429, 0.111, 0.8423], ["O", 0.6427, 0.3543, 0.9602], ["O", 0.6557, 0.308, 0.665], ["O", 0.7818, 0.607, 0.773], ["O", 0.6699, 0.9913, 0.8689], ["O", 0.4411, 0.241, 0.8116], ["O", 0.8507, 0.8538, 0.9139], ["O", 0.1574, 0.3908, 0.7684], ["Si", 0.9921, 0.9746, 0.8946], ["O", 0.1671, 0.8635, 0.9623], ["O", 0.497, 0.9102, 0.8026], ["O", 0.4231, 0.5911, 0.8206], ["Si", 0.0376, 0.6665, 0.7349], ["O", 0.3087, 0.1465, 0.9635], ["O", 0.9279, 0.6641, 0.8301], ["Si", 0.5005, 0.8362, 0.9498], ["Si", 0.536, 0.5877, 0.846], ["O", 0.4545, 0.2978, 0.9137], ["O", 0.061, 0.8268, 0.7416], ["Si", 0.6737, 0.1735, 0.6794], ["O", 0.5768, 0.7098, 0.8715], ["O", 0.8208, 0.1838, 0.6639], ["O", 0.9978, 0.8959, 0.8627], ["O", 0.8965, 0.6542, 0.8948], ["O", 0.4986, 0.9792, 0.9631], ["O", 0.8626, 0.2829, 0.7654], ["O", 0.0949, 0.0809, 0.7255], ["Si", 0.0038, 0.3426, 0.9476], ["Si", 0.3378, 0.8127, 0.7877], ["O", 0.7252, 0.4131, 0.8132], ["Ta", 0.243, 0.1578, 0.8228], ["Si", 0.5958, 0.2516, 0.8081], ["O", 0.8766, 0.578, 0.7199]]}, "structure_after_r2scan": {"lattice_angstrom": [[9.228, 5.328, 0.0], [-9.228, 5.328, 0.0], [0.0, 0.0, 43.665]], "sites_fractional": [["Si", 0.0031, 0.5016, 0.6269], ["Si", 0.1673, 0.8317, 0.6261], ["Si", 0.0009, 0.9991, 0.6273], ["Si", 0.1627, 0.3262, 0.6284], ["Si", 0.3317, 0.6648, 0.6267], ["Si", 0.3344, 0.1666, 0.6281], ["Si", 0.4987, 0.4928, 0.6301], ["Si", 0.663, 0.8293, 0.6266], ["Si", 0.5033, 0.001, 0.6279], ["Si", 0.6637, 0.3298, 0.6276], ["Si", 0.8343, 0.6709, 0.628], ["Si", 0.8323, 0.1685, 0.6263], ["C", 0.1672, 0.6659, 0.6112], ["C", 0.3353, 0.0, 0.6141], ["C", 0.1669, 0.1639, 0.6132], ["C", 0.3325, 0.4962, 0.6152], ["C", 0.4991, 0.8325, 0.6135], ["C", 0.5002, 0.3313, 0.6131], ["C", 0.6636, 0.6627, 0.6138], ["C", 0.8324, 0.9992, 0.6138], ["C", 0.6664, 0.1666, 0.612], ["C", 0.8324, 0.5001, 0.6152], ["C", 0.0012, 0.8339, 0.6129], ["C", 0.0003, 0.333, 0.6133], ["Si", 0.1667, 0.6663, 0.5691], ["Si", 0.334, 0.0003, 0.5703], ["Si", 0.1668, 0.166, 0.57], ["Si", 0.3332, 0.4989, 0.5708], ["Si", 0.4997, 0.8333, 0.5699], ["Si", 0.5001, 0.3331, 0.5701], ["Si", 0.6655, 0.6652, 0.5703], ["Si", 0.8332, 0.9999, 0.57], ["Si", 0.6663, 0.1667, 0.5695], ["Si", 0.8328, 0.5, 0.5706], ["Si", 0.0002, 0.8336, 0.5698], ["Si", 0.0004, 0.3335, 0.57], ["C", 0.1667, 0.5, 0.5557], ["C", 0.3333, 0.8333, 0.5557], ["C", 0.1667, 1.0, 0.5557], ["C", 0.3333, 0.3333, 0.5557], ["C", 0.5, 0.6667, 0.5557], ["C", 0.5, 0.1667, 0.5557], ["C", 0.6667, 0.5, 0.5557], ["C", 0.8333, 0.8333, 0.5557], ["C", 0.6667, 1.0, 0.5557], ["C", 0.8333, 0.3333, 0.5557], ["C", 0.0, 0.6667, 0.5557], ["C", 0.0, 0.1667, 0.5557], ["Si", 0.1667, 0.5, 0.5123], ["Si", 0.3333, 0.8333, 0.5123], ["Si", 0.1667, 1.0, 0.5123], ["Si", 0.3333, 0.3333, 0.5123], ["Si", 0.5, 0.6667, 0.5123], ["Si", 0.5, 0.1667, 0.5123], ["Si", 0.6667, 0.5, 0.5123], ["Si", 0.8333, 0.8333, 0.5123], ["Si", 0.6667, 1.0, 0.5123], ["Si", 0.8333, 0.3333, 0.5123], ["Si", 0.0, 0.6667, 0.5123], ["Si", 0.0, 0.1667, 0.5123], ["C", 0.1667, 0.6667, 0.4978], ["C", 0.3333, 0.0, 0.4978], ["C", 0.1667, 0.1667, 0.4978], ["C", 0.3333, 0.5, 0.4978], ["C", 0.5, 0.8333, 0.4978], ["C", 0.5, 0.3333, 0.4978], ["C", 0.6667, 0.6667, 0.4978], ["C", 0.8333, 0.0, 0.4978], ["C", 0.6667, 0.1667, 0.4978], ["C", 0.8333, 0.5, 0.4978], ["C", 0.0, 0.8333, 0.4978], ["C", 0.0, 0.3333, 0.4978], ["Si", 0.1667, 0.6667, 0.4546], ["Si", 0.3333, 0.0, 0.4546], ["Si", 0.1667, 0.1667, 0.4546], ["Si", 0.3333, 0.5, 0.4546], ["Si", 0.5, 0.8333, 0.4546], ["Si", 0.5, 0.3333, 0.4546], ["Si", 0.6667, 0.6667, 0.4546], ["Si", 0.8333, 0.0, 0.4546], ["Si", 0.6667, 0.1667, 0.4546], ["Si", 0.8333, 0.5, 0.4546], ["Si", 0.0, 0.8333, 0.4546], ["Si", 0.0, 0.3333, 0.4546], ["C", 1.0, 0.5, 0.4403], ["C", 0.1667, 0.8333, 0.4403], ["C", 0.0, 0.0, 0.4403], ["C", 0.1667, 0.3333, 0.4403], ["C", 0.3333, 0.6667, 0.4403], ["C", 0.3333, 0.1667, 0.4403], ["C", 0.5, 0.5, 0.4403], ["C", 0.6667, 0.8333, 0.4403], ["C", 0.5, 1.0, 0.4403], ["C", 0.6667, 0.3333, 0.4403], ["C", 0.8333, 0.6667, 0.4403], ["C", 0.8333, 0.1667, 0.4403], ["Si", 1.0, 0.5, 0.397], ["Si", 0.1667, 0.8333, 0.397], ["Si", 0.0, 0.0, 0.397], ["Si", 0.1667, 0.3333, 0.397], ["Si", 0.3333, 0.6667, 0.397], ["Si", 0.3333, 0.1667, 0.397], ["Si", 0.5, 0.5, 0.397], ["Si", 0.6667, 0.8333, 0.397], ["Si", 0.5, 1.0, 0.397], ["Si", 0.6667, 0.3333, 0.397], ["Si", 0.8333, 0.6667, 0.397], ["Si", 0.8333, 0.1667, 0.397], ["C", 0.1667, 0.6667, 0.3825], ["C", 0.3333, 0.0, 0.3825], ["C", 0.1667, 0.1667, 0.3825], ["C", 0.3333, 0.5, 0.3825], ["C", 0.5, 0.8333, 0.3825], ["C", 0.5, 0.3333, 0.3825], ["C", 0.6667, 0.6667, 0.3825], ["C", 0.8333, 0.0, 0.3825], ["C", 0.6667, 0.1667, 0.3825], ["C", 0.8333, 0.5, 0.3825], ["C", 0.0, 0.8333, 0.3825], ["C", 0.0, 0.3333, 0.3825], ["H", 0.1667, 0.6667, 0.358], ["H", 0.3333, 0.0, 0.358], ["H", 0.1667, 0.1667, 0.358], ["H", 0.3333, 0.5, 0.358], ["H", 0.5, 0.8333, 0.358], ["H", 0.5, 0.3333, 0.358], ["H", 0.6667, 0.6667, 0.358], ["H", 0.8333, 0.0, 0.358], ["H", 0.6667, 0.1667, 0.358], ["H", 0.8333, 0.5, 0.358], ["H", 0.0, 0.8333, 0.358], ["H", 0.0, 0.3333, 0.358], ["Si", 0.9996, 0.4984, 0.9998], ["Si", 0.167, 0.8366, 0.0], ["Si", 0.0011, 0.0018, 0.0015], ["Si", 0.1639, 0.3339, 0.0005], ["Si", 0.3352, 0.669, 0.0004], ["Si", 0.3305, 0.165, 0.0015], ["Si", 0.4951, 0.4954, 0.0], ["Si", 0.6647, 0.833, 0.0007], ["Si", 0.4998, 0.9983, 0.0004], ["Si", 0.6627, 0.3362, 0.9985], ["Si", 0.8377, 0.6701, 0.9976], ["Si", 0.836, 0.1709, 0.9992], ["C", 0.1661, 0.6679, 0.013], ["C", 0.3346, 0.0, 0.0149], ["C", 0.1665, 0.1694, 0.0154], ["C", 0.3321, 0.5006, 0.014], ["C", 0.5002, 0.8337, 0.0161], ["C", 0.4977, 0.3316, 0.0149], ["C", 0.667, 0.6651, 0.0126], ["C", 0.8327, 0.0014, 0.0135], ["C", 0.6667, 0.1695, 0.0124], ["C", 0.8329, 0.5013, 0.0126], ["C", 0.9992, 0.8332, 0.0148], ["C", 0.9992, 0.3341, 0.0158], ["Si", 0.1665, 0.667, 0.0571], ["Si", 0.3337, 0.9997, 0.0578], ["Si", 0.1667, 0.1675, 0.058], ["Si", 0.3331, 0.5, 0.0574], ["Si", 0.4998, 0.8333, 0.0582], ["Si", 0.4995, 0.3326, 0.0577], ["Si", 0.667, 0.6662, 0.0569], ["Si", 0.8332, 0.0005, 0.0573], ["Si", 0.6668, 0.1675, 0.0568], ["Si", 0.8331, 0.5002, 0.0568], ["Si", 0.9994, 0.8326, 0.0576], ["Si", 0.9996, 0.3332, 0.058], ["C", 0.1667, 0.5, 0.072], ["C", 0.3333, 0.8333, 0.072], ["C", 0.1667, 1.0, 0.072], ["C", 0.3333, 0.3333, 0.072], ["C", 0.5, 0.6667, 0.072], ["C", 0.5, 0.1667, 0.072], ["C", 0.6667, 0.5, 0.072], ["C", 0.8333, 0.8333, 0.072], ["C", 0.6667, 1.0, 0.072], ["C", 0.8333, 0.3333, 0.072], ["C", 0.0, 0.6667, 0.072], ["C", 0.0, 0.1667, 0.072], ["Si", 0.1667, 0.5, 0.1153], ["Si", 0.3333, 0.8333, 0.1153], ["Si", 0.1667, 1.0, 0.1153], ["Si", 0.3333, 0.3333, 0.1153], ["Si", 0.5, 0.6667, 0.1153], ["Si", 0.5, 0.1667, 0.1153], ["Si", 0.6667, 0.5, 0.1153], ["Si", 0.8333, 0.8333, 0.1153], ["Si", 0.6667, 1.0, 0.1153], ["Si", 0.8333, 0.3333, 0.1153], ["Si", 0.0, 0.6667, 0.1153], ["Si", 0.0, 0.1667, 0.1153], ["C", 0.1667, 0.6667, 0.1298], ["C", 0.3333, 0.0, 0.1298], ["C", 0.1667, 0.1667, 0.1298], ["C", 0.3333, 0.5, 0.1298], ["C", 0.5, 0.8333, 0.1298], ["C", 0.5, 0.3333, 0.1298], ["C", 0.6667, 0.6667, 0.1298], ["C", 0.8333, 0.0, 0.1298], ["C", 0.6667, 0.1667, 0.1298], ["C", 0.8333, 0.5, 0.1298], ["C", 0.0, 0.8333, 0.1298], ["C", 0.0, 0.3333, 0.1298], ["Si", 0.1667, 0.6667, 0.173], ["Si", 0.3333, 0.0, 0.173], ["Si", 0.1667, 0.1667, 0.173], ["Si", 0.3333, 0.5, 0.173], ["Si", 0.5, 0.8333, 0.173], ["Si", 0.5, 0.3333, 0.173], ["Si", 0.6667, 0.6667, 0.173], ["Si", 0.8333, 0.0, 0.173], ["Si", 0.6667, 0.1667, 0.173], ["Si", 0.8333, 0.5, 0.173], ["Si", 0.0, 0.8333, 0.173], ["Si", 0.0, 0.3333, 0.173], ["C", 1.0, 0.5, 0.1873], ["C", 0.1667, 0.8333, 0.1873], ["C", 0.0, 0.0, 0.1873], ["C", 0.1667, 0.3333, 0.1873], ["C", 0.3333, 0.6667, 0.1873], ["C", 0.3333, 0.1667, 0.1873], ["C", 0.5, 0.5, 0.1873], ["C", 0.6667, 0.8333, 0.1873], ["C", 0.5, 1.0, 0.1873], ["C", 0.6667, 0.3333, 0.1873], ["C", 0.8333, 0.6667, 0.1873], ["C", 0.8333, 0.1667, 0.1873], ["Si", 1.0, 0.5, 0.2307], ["Si", 0.1667, 0.8333, 0.2307], ["Si", 0.0, 0.0, 0.2307], ["Si", 0.1667, 0.3333, 0.2307], ["Si", 0.3333, 0.6667, 0.2307], ["Si", 0.3333, 0.1667, 0.2307], ["Si", 0.5, 0.5, 0.2307], ["Si", 0.6667, 0.8333, 0.2307], ["Si", 0.5, 1.0, 0.2307], ["Si", 0.6667, 0.3333, 0.2307], ["Si", 0.8333, 0.6667, 0.2307], ["Si", 0.8333, 0.1667, 0.2307], ["C", 0.1667, 0.6667, 0.2451], ["C", 0.3333, 0.0, 0.2451], ["C", 0.1667, 0.1667, 0.2451], ["C", 0.3333, 0.5, 0.2451], ["C", 0.5, 0.8333, 0.2451], ["C", 0.5, 0.3333, 0.2451], ["C", 0.6667, 0.6667, 0.2451], ["C", 0.8333, 0.0, 0.2451], ["C", 0.6667, 0.1667, 0.2451], ["C", 0.8333, 0.5, 0.2451], ["C", 0.0, 0.8333, 0.2451], ["C", 0.0, 0.3333, 0.2451], ["H", 0.1667, 0.6667, 0.2696], ["H", 0.3333, 0.0, 0.2696], ["H", 0.1667, 0.1667, 0.2696], ["H", 0.3333, 0.5, 0.2696], ["H", 0.5, 0.8333, 0.2696], ["H", 0.5, 0.3333, 0.2696], ["H", 0.6667, 0.6667, 0.2696], ["H", 0.8333, 0.0, 0.2696], ["H", 0.6667, 0.1667, 0.2696], ["H", 0.8333, 0.5, 0.2696], ["H", 0.0, 0.8333, 0.2696], ["H", 0.0, 0.3333, 0.2696], ["O", 0.1629, 0.2513, 0.8327], ["Ta", 0.8084, 0.8375, 0.6895], ["O", 0.3059, 0.3476, 0.7192], ["O", 0.3578, 0.6895, 0.9631], ["Si", 0.6582, 0.9254, 0.7892], ["O", 0.6819, 0.0031, 0.7562], ["Si", 0.1724, 0.6716, 0.6766], ["Si", 0.1645, 0.0053, 0.95], ["O", 0.3674, 0.6808, 0.7694], ["O", 0.6812, 0.6098, 0.826], ["O", 0.8509, 0.0187, 0.7077], ["Ta", 0.0446, 0.1693, 0.7002], ["O", 0.1447, 0.3352, 0.9631], ["O", 0.3111, 0.1481, 0.8641], ["O", 0.8605, 0.1952, 0.9618], ["O", 0.4982, 0.4671, 0.6671], ["Si", 0.8235, 0.6838, 0.9231], ["Si", 0.7929, 0.5726, 0.8101], ["Si", 0.7513, 0.5755, 0.737], ["Ta", 0.2245, 0.0122, 0.755], ["O", 0.6384, 0.767, 0.783], ["O", 0.4862, 0.4259, 0.8623], ["O", 0.6452, 0.8328, 0.9635], ["O", 0.6602, 0.8221, 0.6648], ["Si", 0.9947, 0.7294, 0.8643], ["O", 0.1747, 0.6813, 0.7126], ["Si", 0.4736, 0.6317, 0.7857], ["Si", 0.235, 0.6801, 0.8495], ["O", 0.1492, 0.742, 0.8687], ["O", 0.6082, 0.4308, 0.7246], ["Si", 0.5453, 0.8281, 0.8786], ["O", 0.4002, 0.7803, 0.8598], ["O", 0.3163, 0.6718, 0.664], ["Si", 0.7105, 0.1652, 0.752], ["Si", 0.2974, 0.359, 0.7571], ["O", 0.9889, 0.1058, 0.8851], ["O", 0.991, 0.9951, 0.6656], ["O", 0.1437, 0.0051, 0.9139], ["O", 0.2711, 0.2115, 0.7729], ["O", 0.856, 0.6795, 0.9599], ["O", 0.7418, 0.715, 0.7235], ["O", 0.5337, 0.0217, 0.6655], ["O", 0.3792, 0.1413, 0.7249], ["O", 0.8974, 0.2467, 0.8513], ["Si", 0.375, 0.2968, 0.8848], ["O", 0.6605, 0.5518, 0.9196], ["O", 0.1667, 0.9838, 0.7983], ["O", 0.6293, 0.1493, 0.8329], ["O", 0.6035, 0.1947, 0.7728], ["O", 0.1674, 0.8127, 0.6633], ["Si", 0.031, 0.3863, 0.7535], ["O", 0.2508, 0.3344, 0.8927], ["O", 0.1411, 0.2929, 0.665], ["O", 0.0232, 0.0059, 0.9645], ["O", 0.3272, 0.9116, 0.7645], ["O", 0.7799, 0.0249, 0.8137], ["O", 0.0023, 0.4796, 0.9625], ["O", 0.4531, 0.4926, 0.7668], ["Si", 0.5592, 0.4099, 0.9399], ["O", 0.8388, 0.7041, 0.6648], ["Ta", 0.0777, 0.3123, 0.873], ["O", 0.0298, 0.3218, 0.719], ["O", 0.4786, 0.4671, 0.9631], ["O", 0.3411, 0.1772, 0.6655], ["O", 0.0515, 0.546, 0.7596], ["O", 0.507, 0.8287, 0.9138], ["Ta", 0.4449, 0.3094, 0.6994], ["O", 0.0294, 0.5244, 0.664], ["O", 0.0144, 0.3511, 0.9113], ["O", 0.2286, 0.7228, 0.8136], ["O", 0.167, 0.5088, 0.8564], ["O", 0.6873, 0.1846, 0.7158], ["Si", 0.7485, 0.1043, 0.8428], ["O", 0.645, 0.3494, 0.9611], ["O", 0.6517, 0.3021, 0.6661], ["O", 0.791, 0.6016, 0.7731], ["O", 0.675, 0.9869, 0.8698], ["O", 0.4602, 0.25, 0.8127], ["O", 0.8564, 0.8456, 0.914], ["O", 0.1666, 0.3819, 0.7687], ["Si", 0.9961, 0.9664, 0.8944], ["O", 0.1679, 0.8621, 0.9627], ["O", 0.5065, 0.9012, 0.8032], ["O", 0.4322, 0.5833, 0.8212], ["Si", 0.0468, 0.6601, 0.7356], ["O", 0.3092, 0.145, 0.9641], ["O", 0.9375, 0.6582, 0.8305], ["Si", 0.5021, 0.8324, 0.9498], ["Si", 0.5448, 0.5801, 0.8465], ["O", 0.4587, 0.2898, 0.9149], ["O", 0.0704, 0.8189, 0.7438], ["Si", 0.6731, 0.1673, 0.6796], ["O", 0.5921, 0.7081, 0.871], ["O", 0.8198, 0.1803, 0.6641], ["O", 0.007, 0.8878, 0.8631], ["O", 0.9076, 0.6486, 0.8957], ["O", 0.4998, 0.9752, 0.963], ["O", 0.871, 0.2736, 0.7652], ["O", 0.1076, 0.0742, 0.7257], ["Si", 0.0054, 0.339, 0.9479], ["Si", 0.3489, 0.8046, 0.7876], ["O", 0.7476, 0.4058, 0.8122], ["Ta", 0.2588, 0.1561, 0.8229], ["Si", 0.6088, 0.2484, 0.8081], ["O", 0.8868, 0.5743, 0.7202]]}, "definitions": "The barrier for holes is the channel's valence edge less the insulator's, and that for electrons is the insulator's conduction edge less the channel's. By our own rule, the glass's valence edge passes over one filled level for every 20 anions, which in oxides usually puts it 0.2 to 0.7 eV under the highest, and with nitrogen can put it further. Its conduction edge passes over up to as many empty levels that are spread over fewer than ten atoms.", "run_times": ["r²SCAN and HSE06 on the channel's crystal (8 atoms): 8 s on 16 vCPUs (Intel Xeon).", "melt, quench and vibrations of the glass with PET-MAD, 6 runs (124 atoms): 1,035 to 2,204 s each on 4 vCPUs (AMD EPYC, Intel Xeon).", "r²SCAN relaxation of the glass in the DFT code, 6 runs (124 atoms): 179 to 843 s each on 16 vCPUs (AMD EPYC).", "levels of the glass in the DFT code, once with HSE06 and twice with dielectric-dependent PBE0, 6 runs (124 atoms): 319 to 1,192 s each on 16 vCPUs (AMD EPYC, Intel Xeon).", "melt and quench of the insulator on the channel with PET-MAD, 10 runs (273 atoms): 682 to 2,113 s each on 16 vCPUs (AMD EPYC, Intel Xeon).", "r²SCAN relaxation of the stack in the DFT code, 10 runs (369 atoms): 154 to 502 s each on 16 vCPUs (AMD EPYC, Intel Xeon)."]}